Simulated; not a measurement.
{"series": "Ions by the loss of I from SnClₙI2, in the gas", "what_changes": "the number of Cl ligands, n", "about": "These values are gathered from the members' own records, and the series may have further members that aren't given here. A pair of members is compared in the methods that have both. The methods disagree on it if two put it in opposite orders, each by more than any stated margin, and it's otherwise too close to tell if one is within that margin. Signs are counted likewise. A percentage is null where the mean size is within the margin. Agreement between methods doesn't show that they're right.", "quantities": [{"quantity": "the threshold at 0 K of dissociative attachment, with the electron on what is lost, in eV", "methods_and_checks": ["A threshold is the least energy that an electron has to bring for the parts at rest, with no barrier or resonance calculated, and a negative one means that the step gives out energy. Single points in PySCF, in a triple-zeta basis with diffuse functions (quadruple zeta for CCSD(T)), on ωB97X-D3(BJ) structures, with a shared spin–orbit shift and, unless the value is vertical, zero-point energy. A member may never have been made. Each ion has the lowest form that any start reached. Other isomers weren't searched for, and may lie lower. Thresholds of attachment aren't checked against measurements."], "members": [{"member": "e⁻ + SnI2 → SnI + I⁻", "ωB97M-V": -0.41, "PBE0-D3(BJ)": -0.28, "r²SCAN-D4": -0.34, "B2GP-PLYP-D3(BJ)": -0.21, "CCSD(T)": -0.38}, {"member": "e⁻ + SnClI2 → SnClI + I⁻", "ωB97M-V": -2.08, "PBE0-D3(BJ)": -1.93, "r²SCAN-D4": -1.93, "B2GP-PLYP-D3(BJ)": -2.0, "CCSD(T)": -2.1}, {"member": "e⁻ + SnCl2I2 → SnCl2I + I⁻", "ωB97M-V": -0.65, "PBE0-D3(BJ)": -0.62, "r²SCAN-D4": -0.74, "B2GP-PLYP-D3(BJ)": -0.53, "CCSD(T)": -0.58}], "agreement": {"margin": 0.05, "all methods": {"on_each_member's_sign": {"agree": 3, "disagree": 0}, "on_each_pair's_order": {"agree": 3, "disagree": 0}}, "PBE0-D3(BJ) against ωB97M-V": {"on_each_member's_sign": {"agree": 3, "disagree": 0}, "on_each_pair's_order": {"agree": 3, "disagree": 0}, "mean_difference": 0.103, "mean_absolute_difference_as_percent_of_the_mean_size": 9.9, "mean_absolute_difference_in_changes_between_members_as_percent_of_their_mean_size": 7.2}, "r²SCAN-D4 against ωB97M-V": {"on_each_member's_sign": {"agree": 3, "disagree": 0}, "on_each_pair's_order": {"agree": 3, "disagree": 0}, "mean_difference": 0.0433, "mean_absolute_difference_as_percent_of_the_mean_size": 9.9, "mean_absolute_difference_in_changes_between_members_as_percent_of_their_mean_size": 14.4}, "B2GP-PLYP-D3(BJ) against ωB97M-V": {"on_each_member's_sign": {"agree": 3, "disagree": 0}, "on_each_pair's_order": {"agree": 3, "disagree": 0}, "mean_difference": 0.133, "mean_absolute_difference_as_percent_of_the_mean_size": 12.7, "mean_absolute_difference_in_changes_between_members_as_percent_of_their_mean_size": 7.2}, "CCSD(T) against ωB97M-V": {"on_each_member's_sign": {"agree": 3, "disagree": 0}, "on_each_pair's_order": {"agree": 3, "disagree": 0}, "mean_difference": 0.0267, "mean_absolute_difference_as_percent_of_the_mean_size": 3.8, "mean_absolute_difference_in_changes_between_members_as_percent_of_their_mean_size": 5.4}}}, {"quantity": "the threshold at 0 K of dissociative ionisation, in eV", "methods_and_checks": ["A threshold is the least energy that an electron has to bring for the parts at rest, with no barrier or resonance calculated, and a negative one means that the step gives out energy. Single points in PySCF, in a triple-zeta basis with diffuse functions (quadruple zeta for CCSD(T)), on ωB97X-D3(BJ) structures, with a shared spin–orbit shift and, unless the value is vertical, zero-point energy. A member may never have been made. Each ion has the lowest form that any start reached. Other isomers weren't searched for, and may lie lower. The check that follows covers only the members that are marked as within it. On 16 measured thresholds of dissociative ionisation (of halomethanes, three hydrides and three carbonyls), ωB97M-V is off by a mean of 0.25 eV (2.1%), which passes the limit of 3% that was set beforehand, as do its trends."], "members": [{"member": "e⁻ + SnI2 → SnI⁺ + I + 2 e⁻", "ωB97M-V": 9.54, "PBE0-D3(BJ)": 9.71, "r²SCAN-D4": 9.73, "B2GP-PLYP-D3(BJ)": 9.64, "CCSD(T)": 9.54}, {"member": "e⁻ + SnClI2 → SnClI⁺ + I + 2 e⁻", "ωB97M-V": 10.01, "PBE0-D3(BJ)": 10.16, "r²SCAN-D4": 10.2, "B2GP-PLYP-D3(BJ)": 10.08, "CCSD(T)": 10.07}, {"member": "e⁻ + SnCl2I2 → SnCl2I⁺ + I + 2 e⁻", "ωB97M-V": 10.58, "PBE0-D3(BJ)": 10.65, "r²SCAN-D4": 10.64, "B2GP-PLYP-D3(BJ)": 10.65, "CCSD(T)": 10.6}], "agreement": {"margin": 0.05, "all methods": {"on_each_member's_sign": {"agree": 3, "disagree": 0}, "on_each_pair's_order": {"agree": 3, "disagree": 0}}, "PBE0-D3(BJ) against ωB97M-V": {"on_each_member's_sign": {"agree": 3, "disagree": 0}, "on_each_pair's_order": {"agree": 3, "disagree": 0}, "mean_difference": 0.13, "mean_absolute_difference_as_percent_of_the_mean_size": 1.3, "mean_absolute_difference_in_changes_between_members_as_percent_of_their_mean_size": 9.6}, "r²SCAN-D4 against ωB97M-V": {"on_each_member's_sign": {"agree": 3, "disagree": 0}, "on_each_pair's_order": {"agree": 3, "disagree": 0}, "mean_difference": 0.147, "mean_absolute_difference_as_percent_of_the_mean_size": 1.5, "mean_absolute_difference_in_changes_between_members_as_percent_of_their_mean_size": 12.5}, "B2GP-PLYP-D3(BJ) against ωB97M-V": {"on_each_member's_sign": {"agree": 3, "disagree": 0}, "on_each_pair's_order": {"agree": 3, "disagree": 0}, "mean_difference": 0.08, "mean_absolute_difference_as_percent_of_the_mean_size": 0.8, "mean_absolute_difference_in_changes_between_members_as_percent_of_their_mean_size": 2.9}, "CCSD(T) against ωB97M-V": {"on_each_member's_sign": {"agree": 3, "disagree": 0}, "on_each_pair's_order": {"agree": 3, "disagree": 0}, "mean_difference": 0.0267, "mean_absolute_difference_as_percent_of_the_mean_size": 0.3, "mean_absolute_difference_in_changes_between_members_as_percent_of_their_mean_size": 5.8}}}, {"quantity": "the threshold at 0 K of dissociative attachment, with the electron on what remains, in eV", "methods_and_checks": ["A threshold is the least energy that an electron has to bring for the parts at rest, with no barrier or resonance calculated, and a negative one means that the step gives out energy. Single points in PySCF, in a triple-zeta basis with diffuse functions (quadruple zeta for CCSD(T)), on ωB97X-D3(BJ) structures, with a shared spin–orbit shift and, unless the value is vertical, zero-point energy. A member may never have been made. Each ion has the lowest form that any start reached. Other isomers weren't searched for, and may lie lower. Thresholds of attachment aren't checked against measurements."], "members": [{"member": "e⁻ + SnI2 → SnI⁻ + I", "ωB97M-V": 1.04, "PBE0-D3(BJ)": 1.16, "r²SCAN-D4": 1.08, "B2GP-PLYP-D3(BJ)": 1.26, "CCSD(T)": 1.03}, {"member": "e⁻ + SnClI2 → SnClI⁻ + I", "ωB97M-V": -0.95, "PBE0-D3(BJ)": -0.74, "r²SCAN-D4": -0.74, "B2GP-PLYP-D3(BJ)": -0.8, "CCSD(T)": -0.93}, {"member": "e⁻ + SnCl2I2 → SnCl2I⁻ + I", "ωB97M-V": -1.73, "PBE0-D3(BJ)": -1.57, "r²SCAN-D4": -1.63, "B2GP-PLYP-D3(BJ)": -1.64, "CCSD(T)": -1.68}], "agreement": {"margin": 0.05, "all methods": {"on_each_member's_sign": {"agree": 3, "disagree": 0}, "on_each_pair's_order": {"agree": 3, "disagree": 0}}, "PBE0-D3(BJ) against ωB97M-V": {"on_each_member's_sign": {"agree": 3, "disagree": 0}, "on_each_pair's_order": {"agree": 3, "disagree": 0}, "mean_difference": 0.163, "mean_absolute_difference_as_percent_of_the_mean_size": 13.2, "mean_absolute_difference_in_changes_between_members_as_percent_of_their_mean_size": 3.2}, "r²SCAN-D4 against ωB97M-V": {"on_each_member's_sign": {"agree": 3, "disagree": 0}, "on_each_pair's_order": {"agree": 3, "disagree": 0}, "mean_difference": 0.117, "mean_absolute_difference_as_percent_of_the_mean_size": 9.4, "mean_absolute_difference_in_changes_between_members_as_percent_of_their_mean_size": 6.1}, "B2GP-PLYP-D3(BJ) against ωB97M-V": {"on_each_member's_sign": {"agree": 3, "disagree": 0}, "on_each_pair's_order": {"agree": 3, "disagree": 0}, "mean_difference": 0.153, "mean_absolute_difference_as_percent_of_the_mean_size": 12.4, "mean_absolute_difference_in_changes_between_members_as_percent_of_their_mean_size": 4.7}, "CCSD(T) against ωB97M-V": {"on_each_member's_sign": {"agree": 3, "disagree": 0}, "on_each_pair's_order": {"agree": 3, "disagree": 0}, "mean_difference": 0.02, "mean_absolute_difference_as_percent_of_the_mean_size": 2.2, "mean_absolute_difference_in_changes_between_members_as_percent_of_their_mean_size": 2.2}}}]}